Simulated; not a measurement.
{"material": "amorphous SiO₂/largely crystalline HfO₂ with an oxide layer of 50% Lu and 50% P", "family": "dipole layers between amorphous silica and largely crystalline hafnia", "design": {"dopant": "P", "codopant": "Lu", "share": 50}, "added_cations_1e14_per_cm2": {"Lu": 3.63, "P": 3.63}, "method": "Learned potentials made this structure. NEP89 quenched the two films, and PET-MAD relaxed them, and then, with every mass set to 25 u, melted the middle of the stack at 5000 K, held it at 3200 K for 4.5 ps, cooled it to 1400 K in 9 ps and then to 100 K, and relaxed it. r²SCAN at 500 eV (PAW, Γ point, dipole correction) then relaxed it for up to 12 steps, towards 0.12 eV/Å. Atoms tagged 0 stayed where the potentials put them, and those tagged 2 moved as one body. The undoped stacks' and crystalline oxides' values were calculated beforehand in the DFT code, with the same PAW files. A threshold shift is the vacuum step of a blank, which is the same stack with a layer of HfO₂, less this stack's. In trials with P alone, no chain of bonds joined the silica to the hafnia in 3 of 16 cells. The shift of such a cell is that of two separate faces with the oxide between them, and not of a bonded gate stack.", "check_against_measurements": "This method missed its check: for six elements, differences between mean shifts were 0.32 V off, where 0.25 was allowed and predicting no change gives 0.44. That supports a large change's direction, and not its size. The other quantities are unchecked. No measured shift was compared for Lu. No measured shift was compared for P.", "limits": "There is no silicon channel, gate metal or fixed charge, and the layer was put at the interface by hand. The potentials have no explicit long-range electrostatics. PET-MAD's energies favour large dipoles more than r²SCAN's do, so it probably exaggerates differences between layers. The slab's free faces can set its gap. The melt's height is fixed by an assumed volume for each oxide, which the added thickness mostly repeats.", "note": "This is one small glass. Its step scatters from glass to glass by 0.6 to 1.2 V, depending on the layer, so only the mean of many is a prediction. A state's shares are as the DFT code divides it among the atoms, and another division would give other shares.", "zero_of_the_shifts": "The blank only adds HfO₂ to HfO₂, which should shift nothing, yet its vacuum step lies 0.26 ± 0.05 V from that of the stack with no layer, for an unknown cause. So the zero of these shifts is unsure by about that much, and those from the blank were mostly more negative than the measured ones.", "threshold_shift_of_all_cells_V": {"mean": -0.295, "standard_error": 0.094, "cells": 126, "mean_from_the_stack_with_no_layer": -0.034}, "r2SCAN": {"vacuum_step_hafnia_less_silica_eV": -0.369, "slab_gap_eV": 4.04, "highest_filled_state_shares": {"O": 0.95, "Si": 0.0, "Hf": 0.05, "P": 0.0, "Lu": 0.0}, "lowest_empty_state_shares": {"O": 0.66, "Si": 0.21, "Hf": 0.0, "P": 0.0, "Lu": 0.13}, "threshold_shift_V": -1.555, "largest_force_left_eV_per_angstrom": 0.117, "dopants": {"Lu": {"effective_coordination_number": 4.88, "oxygen_bond_angstrom": 2.194, "share_of_its_oxygens_on_Si": 0.5, "share_of_its_oxygens_on_Hf": 0.31}, "P": {"effective_coordination_number": 3.92, "oxygen_bond_angstrom": 1.537, "share_of_its_oxygens_on_Si": 0.25, "share_of_its_oxygens_on_Hf": 0.44}}, "Si_O_Si_bridges": 41, "oxygens_on_one_Si": 14, "O_O_bonds": 0}, "structure_from_the_learned_potentials": {"cell_angstrom": [10.5, 10.5, 30.0], "elements": "O O O O O Si O Si O O O O Si O Si O Si O Si O O O O Si O Si Si Si O Si O O O Si O Si Si O Si Si O O Si O O Si O Si O O O O O O O Si Si O O O O Si O O O O O O Si O O Si O O O O Hf O Hf Hf Hf Hf O O O O O O O Hf O O O O O O Hf O Hf Hf O O O O O O Hf O O O O Hf O Hf O O O Hf O Hf O O O O Hf O O O O O Hf Hf Hf O O Hf Hf O O Hf O Hf Hf Hf P O O O O O Lu Lu Lu O O P O O O O Lu O O O P O O P", "tags": "111010001010100110011111111010010001111111010010001100111010000001000010112111222221212221211121221211112122112121212222221122122212111112112112111111111111111111111111", "positions_angstrom": [[5.122, 0.92, 10.838], [2.567, 7.526, 9.942], [5.101, 7.006, 10.392], [7.817, 4.798, 8.142], [9.579, 5.172, 10.154], [1.522, 1.25, 6.392], [5.402, 3.393, 7.885], [4.64, 0.647, 6.523], [3.447, 5.414, 14.468], [2.52, 8.545, 5.572], [3.811, 4.816, 9.876], [1.077, 5.396, 6.872], [4.927, 10.446, 9.557], [9.558, 6.74, 8.103], [8.636, 4.002, 6.986], [9.157, 1.355, 9.52], [10.109, 9.97, 13.003], [3.071, 0.876, 6.277], [10.462, 2.067, 8.745], [3.554, 2.064, 12.701], [9.608, 0.699, 12.054], [7.562, 6.937, 9.617], [5.847, 0.861, 13.472], [8.3, 7.406, 12.835], [9.026, 3.234, 11.729], [7.27, 8.202, 15.635], [4.604, 0.854, 12.386], [1.106, 8.886, 6.289], [8.78, 5.911, 12.452], [4.436, 5.568, 5.89], [0.708, 10.421, 5.829], [0.575, 2.464, 10.245], [4.964, 9.688, 5.889], [10.241, 6.297, 6.684], [1.336, 2.779, 5.786], [5.682, 0.158, 14.929], [3.66, 6.347, 10.47], [3.808, 9.959, 12.754], [1.719, 3.656, 15.82], [9.661, 1.922, 11.012], [1.218, 9.89, 12.717], [9.467, 8.529, 12.591], [2.011, 4.146, 6.418], [1.63, 0.122, 16.136], [1.316, 8.785, 7.915], [4.153, 4.334, 8.37], [0.7, 4.718, 12.249], [5.995, 3.208, 6.361], [0.04, 7.7, 5.906], [4.352, 5.691, 7.511], [7.877, 7.37, 14.386], [6.083, 9.099, 14.964], [7.597, 3.036, 6.255], [9.241, 5.176, 6.017], [3.315, 9.985, 9.676], [9.696, 4.752, 11.74], [6.483, 7.824, 10.406], [9.753, 3.099, 7.727], [7.031, 7.934, 11.926], [5.626, 4.54, 5.496], [3.855, 8.33, 7.81], [4.02, 8.399, 6.181], [4.667, 7.1, 5.444], [5.421, 1.825, 5.757], [1.115, 1.322, 7.936], [6.041, 9.258, 9.733], [2.792, 3.655, 7.771], [5.012, 0.698, 8.107], [2.661, 8.774, 8.833], [3.067, 4.83, 5.376], [3.16, 6.183, 11.966], [8.626, 5.834, 9.072], [3.446, 5.364, 18.531], [5.726, 5.727, 21.099], [2.16, 2.052, 24.622], [4.134, 0.424, 15.406], [4.074, 9.196, 20.478], [5.875, 8.522, 20.429], [7.41, 8.45, 24.195], [2.158, 5.864, 23.1], [0.41, 8.451, 24.198], [0.41, 3.2, 24.197], [7.41, 6.977, 22.807], [10.472, 0.089, 18.612], [0.409, 9.702, 22.613], [1.643, 2.898, 14.367], [0.41, 1.728, 22.808], [5.661, 7.305, 24.622], [0.41, 4.452, 22.615], [7.406, 9.685, 20.419], [9.158, 9.744, 24.569], [0.844, 8.078, 19.871], [0.534, 3.11, 16.779], [0.398, 8.126, 17.323], [9.159, 2.052, 24.621], [3.315, 1.641, 18.569], [3.91, 8.45, 24.199], [7.409, 1.727, 22.807], [7.289, 4.552, 20.432], [5.659, 5.864, 23.099], [6.675, 5.561, 18.695], [2.014, 5.81, 21.105], [3.602, 7.332, 20.065], [8.656, 8.362, 19.754], [2.159, 7.303, 24.624], [9.151, 5.393, 20.74], [5.658, 0.614, 23.097], [9.159, 7.303, 24.623], [5.042, 3.559, 19.915], [5.342, 0.545, 20.891], [3.907, 4.45, 22.616], [0.514, 9.912, 20.385], [7.409, 9.701, 22.612], [2.302, 7.139, 18.492], [3.908, 9.7, 22.614], [7.763, 2.713, 20.187], [2.157, 9.745, 24.572], [2.159, 0.615, 23.098], [0.41, 6.978, 22.808], [9.16, 0.615, 23.096], [5.659, 2.054, 24.622], [5.659, 4.496, 24.574], [5.956, 2.164, 17.918], [2.5, 3.459, 20.619], [7.409, 3.199, 24.198], [3.91, 1.728, 22.809], [8.839, 3.45, 17.824], [3.909, 6.976, 22.811], [7.407, 4.451, 22.614], [2.156, 4.494, 24.575], [10.185, 9.967, 16.576], [9.16, 5.864, 23.099], [9.137, 1.809, 19.071], [0.134, 2.657, 19.918], [9.173, 0.344, 20.922], [3.831, 2.039, 20.396], [3.863, 5.222, 20.483], [9.159, 4.493, 24.571], [2.333, 0.284, 20.917], [3.244, 0.181, 17.322], [5.66, 9.745, 24.571], [0.607, 4.47, 20.445], [9.749, 7.149, 18.588], [3.91, 3.199, 24.199], [2.478, 6.32, 15.228], [0.69, 5.735, 18.785], [9.028, 3.401, 15.199], [6.718, 0.771, 16.077], [1.943, 7.426, 14.301], [10.005, 10.314, 14.556], [4.749, 3.912, 17.582], [2.56, 8.274, 12.502], [2.254, 0.811, 14.147], [5.255, 10.212, 17.793], [2.967, 9.218, 18.615], [7.081, 5.832, 17.225], [7.486, 0.309, 18.579], [3.155, 3.318, 16.405], [6.407, 4.753, 16.414], [9.318, 1.377, 16.837], [2.591, 4.158, 12.837], [1.345, 5.289, 15.651], [2.974, 7.003, 16.507], [8.41, 8.972, 16.456], [9.468, 2.927, 16.505], [6.486, 7.202, 16.699], [8.597, 6.091, 17.246], [6.348, 0.764, 17.606]]}, "structure_after_r2SCAN": {"cell_angstrom": [10.5, 10.5, 30.0], "elements": "O O O O O Si O Si O O O O Si O Si O Si O Si O O O O Si O Si Si Si O Si O O O Si O Si Si O Si Si O O Si O O Si O Si O O O O O O O Si Si O O O O Si O O O O O O Si O O Si O O O O Hf O Hf Hf Hf Hf O O O O O O O Hf O O O O O O Hf O Hf Hf O O O O O O Hf O O O O Hf O Hf O O O Hf O Hf O O O O Hf O O O O O Hf Hf Hf O O Hf Hf O O Hf O Hf Hf Hf P O O O O O Lu Lu Lu O O P O O O O Lu O O O P O O P", "tags": "111010001010100110011111111010010001111111010010001100111010000001000010112111222221212221211121221211112122112121212222221122122212111112112112111111111111111111111111", "positions_angstrom": [[5.038, 0.986, 10.8], [2.548, 7.53, 9.94], [5.078, 6.97, 10.275], [7.817, 4.798, 8.142], [9.552, 5.181, 10.17], [1.522, 1.25, 6.392], [5.402, 3.393, 7.885], [4.64, 0.647, 6.523], [3.282, 5.494, 14.518], [2.52, 8.545, 5.572], [3.779, 4.804, 9.869], [1.077, 5.396, 6.872], [4.897, 10.466, 9.558], [9.558, 6.74, 8.103], [8.636, 4.002, 6.986], [9.125, 1.371, 9.472], [9.934, 9.941, 12.941], [3.071, 0.876, 6.277], [10.462, 2.067, 8.745], [3.371, 2.107, 12.624], [9.482, 0.682, 11.981], [7.562, 6.96, 9.594], [5.651, 0.94, 13.419], [8.174, 7.386, 12.832], [8.976, 3.236, 11.705], [7.016, 8.267, 15.569], [4.435, 0.909, 12.318], [1.106, 8.886, 6.289], [8.662, 5.887, 12.468], [4.436, 5.568, 5.89], [0.708, 10.421, 5.829], [0.541, 2.448, 10.254], [4.964, 9.688, 5.889], [10.241, 6.297, 6.684], [1.336, 2.779, 5.786], [5.426, 0.214, 14.851], [3.644, 6.335, 10.46], [3.652, 10.002, 12.624], [1.437, 3.708, 15.771], [9.592, 1.925, 10.977], [1.05, 9.894, 12.696], [9.335, 8.493, 12.497], [2.011, 4.146, 6.418], [1.322, 0.211, 16.053], [1.316, 8.785, 7.915], [4.153, 4.334, 8.37], [0.63, 4.784, 12.244], [5.995, 3.208, 6.361], [0.04, 7.7, 5.906], [4.352, 5.691, 7.511], [7.737, 7.432, 14.378], [5.87, 9.165, 14.829], [7.597, 3.036, 6.255], [9.241, 5.176, 6.017], [3.286, 10.003, 9.65], [9.619, 4.762, 11.76], [6.442, 7.812, 10.372], [9.753, 3.099, 7.727], [6.903, 7.88, 11.915], [5.626, 4.54, 5.496], [3.855, 8.33, 7.81], [4.02, 8.399, 6.181], [4.667, 7.1, 5.444], [5.421, 1.825, 5.757], [1.115, 1.322, 7.936], [5.997, 9.27, 9.75], [2.792, 3.655, 7.771], [5.012, 0.698, 8.107], [2.661, 8.774, 8.833], [3.067, 4.83, 5.376], [3.159, 6.201, 11.962], [8.626, 5.834, 9.072], [2.984, 5.482, 18.462], [5.202, 5.849, 21.038], [1.63, 2.162, 24.57], [3.859, 0.444, 15.29], [3.561, 9.288, 20.433], [5.373, 8.663, 20.334], [6.879, 8.56, 24.143], [1.628, 5.974, 23.048], [-0.121, 8.561, 24.146], [-0.121, 3.309, 24.145], [6.879, 7.087, 22.755], [10.007, 0.195, 18.553], [-0.122, 9.811, 22.561], [1.444, 2.953, 14.312], [-0.12, 1.838, 22.756], [5.13, 7.415, 24.569], [-0.12, 4.561, 22.563], [6.904, 9.831, 20.367], [8.627, 9.854, 24.517], [0.387, 8.236, 19.812], [0.201, 3.203, 16.678], [0.063, 8.217, 17.28], [8.628, 2.162, 24.569], [2.882, 1.648, 18.553], [3.38, 8.56, 24.147], [6.878, 1.837, 22.755], [6.789, 4.701, 20.39], [5.128, 5.973, 23.047], [6.184, 5.648, 18.588], [1.496, 5.917, 21.058], [3.077, 7.437, 20.044], [8.203, 8.533, 19.742], [1.628, 7.413, 24.572], [8.642, 5.539, 20.687], [5.128, 0.724, 23.045], [8.629, 7.413, 24.571], [4.557, 3.661, 19.854], [4.846, 0.667, 20.855], [3.377, 4.559, 22.564], [-0.023, 10.044, 20.356], [6.878, 9.81, 22.56], [1.858, 7.252, 18.406], [3.377, 9.81, 22.562], [7.299, 2.9, 20.013], [1.626, 9.855, 24.52], [1.628, 0.724, 23.046], [-0.121, 7.088, 22.756], [8.629, 0.725, 23.044], [5.129, 2.164, 24.57], [5.128, 4.605, 24.522], [5.501, 2.242, 17.782], [1.997, 3.574, 20.537], [6.879, 3.309, 24.146], [3.379, 1.837, 22.757], [8.452, 3.532, 17.612], [3.378, 7.086, 22.759], [6.876, 4.56, 22.562], [1.626, 4.604, 24.522], [9.877, 10.057, 16.52], [8.629, 5.974, 23.047], [8.692, 1.964, 18.939], [-0.346, 2.774, 19.859], [8.648, 0.505, 20.874], [3.33, 2.148, 20.357], [3.346, 5.329, 20.424], [8.628, 4.603, 24.519], [1.809, 0.388, 20.864], [2.927, 0.256, 17.25], [5.129, 9.855, 24.519], [0.098, 4.594, 20.393], [9.33, 7.335, 18.576], [3.379, 3.309, 24.147], [2.237, 6.391, 15.183], [0.22, 5.879, 18.753], [8.779, 3.465, 15.005], [6.415, 0.854, 16.009], [1.723, 7.432, 14.174], [9.724, 10.264, 14.479], [4.414, 4.074, 17.57], [2.42, 8.298, 12.42], [2.023, 0.865, 14.083], [4.917, 10.264, 17.673], [2.581, 9.304, 18.518], [6.708, 5.919, 17.148], [7.086, 0.454, 18.514], [2.84, 3.349, 16.413], [6.088, 4.831, 16.313], [9.004, 1.457, 16.673], [2.514, 4.208, 12.86], [1.111, 5.347, 15.571], [2.648, 7.148, 16.44], [8.091, 9.048, 16.47], [9.151, 2.997, 16.335], [6.145, 7.282, 16.574], [8.209, 6.189, 17.269], [5.968, 0.858, 17.512]]}, "run_times": ["melt and quench of 2 cells with the learned potential PET-MAD, 64 runs (168 atoms): 2,691 to 5,800 s each on 4 vCPUs (AMD EPYC, Intel Xeon).", "r²SCAN relaxation, 128 runs (168 atoms): 142 to 1,393 s each on 16 vCPUs (AMD EPYC, Intel Xeon).", "HSE06 single point, 4 runs (168 atoms): 432 to 876 s each on 16 vCPUs (AMD EPYC, Intel Xeon)."]}